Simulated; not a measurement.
{"formula": "Cu2CdSiSe4", "space_group": "Pmn2_1", "property": "point defect", "of": {"defect": "Se vacancy", "site": ["Se", "4b", 0.2277, 0.1572, 0.635]}, "method": {"name": "DD-RSH-CAM supercell at one k-point, with the atoms held where r²SCAN left them after a search in PBEsol, and corrected for its size", "program": "VASP 6.6.1, with our DFT code for the band gap and the permittivities, and pydefect 0.10.1 for the correction", "known_error": "Seven anion vacancies' levels were 0.2 eV from measured ones on average."}, "notes": ["Only the nearest neighbours are listed, so longer bonds may be left out.", "The remaining notes are on the crystal's structure and ground state.", "r²SCAN puts Cu's and Ag's filled d levels too high, so such a compound's gap is typically 0.6 to 1.1 eV too narrow, and can close."], "caution": "Some of these results are doubtful; see the notes after them.", "values": {"host_band_gap_eV": 2.12, "stable_charges": [2, 0, -2], "further_charges_may_be_stable": true, "transition_levels": [{"charges": "+2/0", "above_valence_band_eV": 0.56, "below_conduction_band_eV": 1.57}, {"charges": "0/-2", "above_valence_band_eV": 2.0, "below_conduction_band_eV": 0.13}]}, "structure": {"cell": {"a": 8.016, "b": 6.809, "c": 6.569}, "sites": [["Cu", "4b", 0.2521, 0.1755, 0], ["Cd", "2a", 0, 0.6514, 0.0052], ["Si", "2a", 0, 0.3218, 0.5073], ["Se", "2a", 0, 0.2924, 0.1576], ["Se", "2a", 0, 0.6474, 0.6003], ["Se", "4b", 0.2277, 0.1572, 0.635]], "relaxed_in": "r²SCAN", "starting_structure": "a calculated one from the Materials Project"}, "ground_state": {"method": "r²SCAN", "program": "our DFT code", "energy_above_hull_meV_per_atom": 0, "magnetic_order": "none"}, "notes_on_the_results": {"notes": ["Charges from +2 to −2 were calculated, in a supercell of 48 atoms whose images lie 9.5 Å apart. There, at one mean-value k-point, away from Γ, VASP relaxed 16 defect structures with PBEsol, and then, with r²SCAN, the best at each charge that the defect held. A relaxation stops, often at its first step in the second functional, once it is predicted to gain under 4 meV more in the first or 8 meV in the second, and that gain is counted. One that runs out of steps may have up to 50 meV left. The size correction (after Kumagai and Oba) uses a static permittivity of 10.0 to 11.0 by axis. Of three sites it is on the one that is lowest at a charge of +2, by 0.24 and 0.60 eV in PBEsol. Its other charges were started only there, and on another site its levels may differ.", "VASP then ran DD-RSH-CAM on five of the defect's structures and on the perfect cell, with the atoms held. Those are the states that were stable in r²SCAN or might become so, and the hybrid hasn't tested any other charge. The valence-band top is the perfect cell's highest level, moved by r²SCAN's step from its k-point to the true top, and the gap of 2.1 eV is DD-RSH-CAM's by our DFT code. DD-RSH-CAM's share of exact exchange falls from 100% at short range to 12% at long range, which is the inverse of the crystal's electronic permittivity, and is half way between at 0.4 Å. In our tests DD-RSH-CAM gives Cu₂O its measured gap, but makes those of CuCl, CuBr and CuI 0.5 to 0.8 eV too wide.", "As the Fermi level rises through the gap, the defect's charge goes from +2 to 0, then −2. (+2/0) lies 0.56 eV above the valence-band top and 1.57 eV below the conduction-band bottom. It takes more than one electron at once (negative U), and there the charge +1 lies 0.26 eV higher. (0/−2) lies 2.00 eV above the valence-band top and 0.13 eV below the conduction-band bottom. It takes more than one electron at once, but there the charge −1 lies 0.03 eV higher, so near that a negative U isn't shown.", "Counting from the valence-band top, the study from r²SCAN's energies, in HSE06's gap of 1.6 eV, has (+2/0) at 0.28 eV; (0/−1) at 1.40 eV; (−1/−2) at 1.48 eV. That puts (+2/0) 1.29 eV, (0/−1) 0.17 eV and (−1/−2) 0.08 eV below HSE06's conduction-band bottom.", "At a charge of +2, one Si atom nearby moves 1.1 Å away from the site, and then has 3 Se at 2.24 to 2.27 Å and 1 Cu at 2.56 Å. At a charge of 0, one Cd atom nearby moves 1.0 Å towards the site, and then has 1 Si at 2.72 Å and 3 Se at 2.75 to 3.24 Å. At a charge of −2, one Cu atom nearby moves 1.7 Å towards the site, and then has 1 Si at 2.24 Å, 1 Cu at 2.41 Å and 1 Cd at 2.56 Å, while one other Cu atom moves 1.2 Å.", "At a charge of +2, DD-RSH-CAM leaves a force of 0.8 eV/Å, net of any in the perfect cell, on an atom, so that state might gain up to some tenths of an eV by relaxing.", "That near the conduction-band bottom, and at so high a charge, (0/−2) may not lie in the gap at all, given the error of the correction for the cell's size."]}, "run_times": {"this_property": ["Our DFT code, r²SCAN DFPT permittivity and Born charges with their ground state (16 atoms, 120 k-points, further k-points of its own for the field's response): 2.9 min on 16 vCPUs (AMD EPYC).", "Our DFT code, RPA@r²SCAN dielectric matrix at one q-point with its ground state (16 atoms, 2 k-points, 1,496 empty bands, 150 eV screening cutoff): 28 s on 16 vCPUs (AMD EPYC).", "Our DFT code, DD-RSH-CAM single point (16 atoms, 54 k-points): 3.9 min on 16 vCPUs (AMD EPYC).", "Our DFT code, DD-RSH-CAM's screened stand-in single point with band energies (16 atoms, 54 k-points, bands at 1 k-point): 4.4 min on 16 vCPUs (AMD EPYC).", "Our DFT code, r²SCAN single point (16 atoms, 36 k-points): 22 s on 4 vCPUs (AMD EPYC).", "Our DFT code, HSE06 single point with band energies (16 atoms, 54 k-points, bands at 1 k-point): 3.5 min on 16 vCPUs (AMD EPYC).", "Our DFT code, r²SCAN single point with band energies (16 atoms, 54 k-points, bands at 4 k-points): 33 s on 4 vCPUs (AMD EPYC).", "Our DFT code, r²SCAN DFPT Γ-point phonons, permittivity and Born charges with their ground state (16 atoms, 120 k-points, further k-points of its own for the field's response): 5.0 min on 16 vCPUs (AMD EPYC).", "pydefect, finite-size charge corrections, 21 runs: 2 to 3 s each on 4 vCPUs, summing to 43 s.", "Its runs, timed or not, include those on the perfect crystal, and the semilocal search for the defect's structures."]}}